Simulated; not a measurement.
{"formula": "Tl2PbHfS4", "space_group": "C2/c", "property": "band gap under pressure", "method": {"name": "r²SCAN+rVV10, from cells of slightly less and more volume with the shape and atoms relaxed, at 0 K", "program": "dft", "known_error": "In our tests of r²SCAN on nine mostly stiff crystals without moments, the gap's dE/d ln V was on average 1.0 eV from the measured one and its dE/dP 7 meV per GPa, though a soft crystal's error per GPa can be many times that."}, "notes": ["The slopes leave out spin–orbit coupling, which can change them.", "The remaining notes are on the crystal's structure and ground state.", "Without spin–orbit coupling, the gap in r²SCAN+rVV10 of a compound of Pb, Bi or Po can be far wider than the real one, as it is in PbTe and Bi₂Te₃.", "With spin–orbit coupling a gap in r²SCAN+rVV10 is usually too narrow, so it needn't be nearer the real one than the gap without."], "structure": {"cell": {"a": 15.463, "b": 8.229, "c": 6.722, "beta": 109.24}, "sites": [["Tl", "8f", 0.2491, 0.1257, 0.2307], ["Pb", "4e", 0, 0.8769, 0.25], ["Hf", "4e", 0, 0.3791, 0.25], ["S", "8f", 0.0958, 0.3976, 0.0029], ["S", "8f", 0.1068, 0.1639, 0.4635]], "relaxed_in": "r²SCAN+rVV10", "starting_structure": "a measured one from the Crystallography Open Database"}, "values": {"gap_slope_with_pressure_meV_per_GPa": -52.0, "gap_slope_with_log_volume_eV": 2.54, "least_direct_gap_slope_with_log_volume_eV": 1.26, "hydrostatic_bulk_modulus_GPa": 48.8}, "ground_state": {"method": "r²SCAN+rVV10", "program": "dft", "energy_above_hull_meV_per_atom": 0, "band_gap_eV": 1.05, "band_gap_with_spin_orbit_eV": 0.81, "magnetic_order": "none"}, "notes_on_the_results": {"notes": ["With 2% less and more volume (steps of 0.02 in ln V), and the shape and atoms relaxed, the pressure changes by +1.02 and −0.93 GPa, which is a bulk modulus of 48.8 GPa. Each 1% of volume changes a by 0.36%, b by 0.27% and c by 0.34%, and the angles too.", "The r²SCAN+rVV10 gap changes by −54 meV when squeezed and by +48 meV when stretched, so dE/d ln V is 2.54 eV and dE/dP is −52.0 meV per GPa.", "The least direct gap changes by −27 meV when squeezed and by +23 meV when stretched, so its dE/d ln V is 1.26 eV and its dE/dP is −25.8 meV per GPa."]}, "run_times": {"this_property": ["r²SCAN+rVV10 relaxation in a fixed cell, 7 runs (16 atoms, 120 k-points): from 15 s (1 step) to 36 s (6 steps) on 16 vCPUs (AMD EPYC), summing to 3.0 min.", "r²SCAN+rVV10 single point with band energies, 3 runs (16 atoms, bands at 30 k-points): from 9 s (60 k-points) to 10 s (24 k-points) on 16 vCPUs (AMD EPYC), summing to 28 s.", "Together these used 55 vCPU-minutes."]}}